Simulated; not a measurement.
{"property": "XPS core-level shifts at a defect", "host": "germanium", "formula": "Ge", "space_group": "Fd-3m", "defect": "Al on a site of Ge next to an interstitial H", "symbol": "Al_Ge–H_i(0)", "charge": 0, "series": ["Core-level shifts of Al in germanium", "Core-level shifts of the host's atoms around a guest on a site of Ge next to an interstitial H in germanium"], "method": "Every value is calculated by DFT, and not measured, in the plane-wave PAW program VASP 6.6.1. The cell has 216 sites, on the measured lattice (at 298 K, doi:10.1107/S0021889875010965), with one mean-value k-point, a cutoff of 410 eV, a finer grid for the density than usual and the PAW files Al_GW, Ge_GW and H. The Ge that gets a hole has Ge_d_GW instead, whose d shell is in the valence, both with the hole and without, but not in the relaxation or the table of atoms. The start is the lowest state of this charge in an earlier search of many sites, shapes and spins, in r²SCAN and HSE06. Its relaxation is in the meta-GGA r²SCAN, as a closed shell. That state's bonds, charges and core levels are used to choose at most three atoms, within 5.5 Å of the defect. On that structure, r²SCAN, the screened hybrid HSE06 and the GGA PBEsol give each one's binding energy as the difference of two total energies (ΔSCF), without and with a whole core hole. Its electron leaves the cell, the valence electrons relax, and the atoms and the other core electrons are held. The hole has no spin, and there is no spin–orbit coupling. Such an energy holds a constant of the PAW file, so only its shift is given, from a reference in the same supercell. Our own code aligns each cell with the perfect one by its far atoms' core levels, and takes out the potential of a charged defect's images, as Kumagai and Oba's point charges (Phys. Rev. B 89, 195205) in the crystal's calculated static permittivity. Bader charges are from critic2, with the smooth valence density summed in the whole density's basins, so they can differ from all-electron ones. The warm-ups start from neutral atoms' density, which in a charged cell draws a harmless warning from VASP's mixer (BRMIX).", "definitions": "A positive shift is to a higher binding energy. It's that between two peaks of one sample, with one Fermi level, in the limit of few defects. A defect that moves the Fermi level also moves all the peaks together, which isn't counted. A charged defect's own potential is counted, with no screening by free carriers or by a nearby defect of the other sign. The initial-state part is from the Kohn–Sham core level in the ground state, and the screening part is the rest, which is negative where the electrons screen the hole better than at the reference. The final state is the one that an SCF with a closed shell reached, and there are no satellites, widths or intensities. Few atoms lie beside a dilute defect, so a shift doesn't show that its peak could be seen. A small v is a vacancy.", "lab_check": "This method missed its lab check, whose mark was a mean miss of 25%. On 36 shifts of a host's atom with one or two known bonds changed, r²SCAN's mean miss was 0.63 eV, or 56% of the measured shifts' mean size (59% in HSE06 and 52% in PBEsol). Of the 34 that were measured at 0.3 eV or more, it gave 33 the right sign and 1 almost no shift, but it gave the smaller shift of Si–H in silicon the wrong sign. All are lines of O, C, Si, Ge or As, so no metal's line was checked, and none was measured at a lone defect in a bulk crystal. They are of the same bond at a surface, at an interface or in a film, where its strain, screening and charge differ. Our shift was too large in 13 of the 14 where our defect was charged (mostly O–H), and too small in 15 of the 22 where it was neutral. On 6 shifts between two forms of a guest, mostly in heavily doped or implanted samples, r²SCAN's mean miss was 2.55 eV (89%), with every sign right. Most of that miss is from two shifts in SiO₂ between forms of opposite charge, which it made about 2.5 times too large.", "known_error": "In our tests in r²SCAN, a cell about twice as large moved 35 shifts at 16 charged defects by a mean 0.02 eV (1.5% of their mean size) and at most 0.08, and 12 shifts at 6 neutral ones by a mean 0.04 eV (6%) and at most 0.15, at a deep defect in silicon. A cutoff of 600 eV with harder PAW files for the light elements moved 20 shifts by a mean 0.01 eV (0.7%). Like atoms' core levels in the perfect cells differ by up to 0.04 eV, and mostly by under 0.01, so a shift of under 0.1 eV means little. Searching 61 defects again, with three times the random moves, found a lower state at 7 of their 183 stable charges (4%).", "notes": ["H has no core level.", "With one k-point, atoms that should be alike beside a deep defect in silicon can differ in their places and shifts, and the most shifted of them is the one given. This host's narrow gap probably gives it the same error.", "In our tests on a few gas molecules, the frozen core of this PAW file for Al put two Al 2p shifts a mean 0.15 eV (12%) off all-electron ΔSCF's in PySCF."], "lines": [{"line": "Al 2p", "atom": "Al1", "which": "the defect's own Al", "neighbours_in_r²SCAN": "1 H at 1.69 Å and 3 Ge at 2.41 to 2.43 Å", "Bader_charge_in_r²SCAN_e": 1.87, "against": "the line of Al_Ge(-1) in the same crystal", "shift_eV": {"r²SCAN": 0.78, "HSE06": 0.8, "PBEsol": 0.69}, "agreement_between_methods": "The three methods agree on the sign. They span 0.11 eV, or 15% of their mean size.", "parts_in_r²SCAN_eV": {"initial_state": 0.69, "screening": 0.09}, "alignment_and_images_included_in_r²SCAN_eV": 0.16, "reference_sites_in_r²SCAN": [{"neighbours": "4 Ge at 2.44 to 2.45 Å", "Bader_charge_e": 1.84}]}, {"line": "Ge 2p", "atom": "Ge4", "which": "the Ge whose bonds the defect changes most, or one of several such, which is on or near a site of its own, 2.4 Å from the nearest part of the defect", "neighbours_in_r²SCAN": "1 Al at 2.41 Å and 3 Ge at 2.43 to 2.44 Å", "Bader_charge_in_r²SCAN_e": -0.54, "against": "the line of Ge in the perfect crystal", "shift_eV": {"r²SCAN": -0.33, "HSE06": -0.34, "PBEsol": -0.3}, "agreement_between_methods": "The three methods agree on the sign. They span 0.04 eV, or 12% of their mean size.", "parts_in_r²SCAN_eV": {"initial_state": -0.33, "screening": 0.0}, "alignment_and_images_included_in_r²SCAN_eV": 0.01, "reference_sites_in_r²SCAN": [{"neighbours": "4 Ge at 2.45 Å", "Bader_charge_e": 0.0}]}, {"line": "Ge 2p", "atom": "Ge3", "which": "of the Ge at and around the defect, the one with the largest positive initial-state shift, which is on or near a site of its own, 1.6 Å from the nearest part of the defect", "neighbours_in_r²SCAN": "1 H at 1.59 Å and 3 Ge at 2.43 to 2.44 Å", "Bader_charge_in_r²SCAN_e": 0.23, "against": "the line of Ge in the perfect crystal", "shift_eV": {"r²SCAN": 0.44, "HSE06": 0.46, "PBEsol": 0.38}, "agreement_between_methods": "The three methods agree on the sign. They span 0.08 eV, or 19% of their mean size.", "parts_in_r²SCAN_eV": {"initial_state": 0.36, "screening": 0.08}, "alignment_and_images_included_in_r²SCAN_eV": 0.01, "reference_sites_in_r²SCAN": [{"neighbours": "4 Ge at 2.45 Å", "Bader_charge_e": 0.0}]}], "structure_in_r²SCAN": {"shape": "One Al lies 0.38 Å from a 4-fold site of Ge, with 1 H at 1.69 Å and 3 Ge at 2.41 to 2.43 Å. One H lies between the sites, with 1 Ge at 1.59 Å and 1 Al at 1.69 Å. Those two atoms are 1.69 Å apart.", "largest_force_eV_per_Å": 0.02, "triplet_above_the_closed_shell_at_this_structure_and_k_point_eV": 0.71, "references": {"Al_Ge(-1)": "One Al lies on a 4-fold site of Ge, with 4 Ge at 2.44 to 2.45 Å."}, "primitive_cell_Å": ["0.0000 2.8289 -2.8289", "-2.8285 -2.8288 0.0000", "0.0000 2.8289 2.8289"], "supercell_matrix": [[3, 6, 3], [3, 0, 3], [3, 0, -3]], "nearest_image_Å": 17}, "run_times": ["r²SCAN relaxation in VASP, with core levels and a triplet's single point, 2 runs (216 to 217 atoms): 1,289 to 1,401 s each on 16 vCPUs (AMD EPYC).", "r²SCAN relaxation of the perfect cell in VASP, with core levels (216 atoms): 403 s on 16 vCPUs (AMD EPYC).", "r²SCAN single point in VASP, and its Bader charges in critic2, 3 runs (216 to 217 atoms): 846 to 925 s each on 16 vCPUs (AMD EPYC).", "r²SCAN single points without a core hole and with each, in VASP, from a semilocal warm-up, 5 runs (216 to 217 atoms): 841 to 1,184 s each on 16 vCPUs (AMD EPYC).", "HSE06 single point without a core hole, in VASP, from a semilocal warm-up, 6 runs (216 to 217 atoms): 1,335 to 2,785 s each on 16 vCPUs (AMD EPYC, Intel Xeon).", "HSE06 single point with a core hole, in VASP, from a semilocal warm-up, 5 runs (216 to 217 atoms): 1,950 to 2,609 s each on 16 vCPUs (AMD EPYC).", "PBEsol single points without a core hole and with each, in VASP, from a semilocal warm-up, 5 runs (216 to 217 atoms): 257 to 716 s each on 16 vCPUs (AMD EPYC).", "PBEsol single point without a core hole, in VASP, from a semilocal warm-up (216 atoms): 180 s on 16 vCPUs (AMD EPYC)."]}